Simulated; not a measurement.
{"formula": "Mg4ZrN4", "space_group": "P-1", "property": "band gap", "method": {"name": "HSE06, without phonons or spin–orbit coupling, but for the values that name the coupling", "program": "dft", "known_error": "In our tests on 150 semiconductors to which it gave 1 to 4 eV, HSE06 missed the measured gap by 0.3 eV on average, and was up to about 1 eV too narrow in ionic ones."}, "notes": ["HSE06's band edges were sought on its k-mesh, at points where the ground state's bands lie at or near their edges, and where its own levels pointed to a narrower gap. So a place that symmetry doesn't fix is usually taken from those bands, and is only rough.", "Coordinates of k are in the reciprocal axes of the conventional cell."], "values": {"band_gap_eV": 2.41, "gap_type": "indirect", "valence_top_at": "near k = (0.39, −0.04, 0.3)", "conduction_bottom_at": "Γ", "least_direct_gap_eV": 2.54, "least_direct_gap_at": "Γ", "band_gap_with_spin_orbit_eV": 2.41}, "structure": {"cell": {"a": 5.596, "b": 5.639, "c": 8.385, "alpha": 70.53, "beta": 81.18, "gamma": 67.37}, "sites": [["Mg", "2i", 0.2175, 0.3341, 0.2824], ["Mg", "2i", 0.2402, 0.5535, 0.9287], ["Mg", "2i", 0.2445, 0.9963, 0.0808], ["Mg", "2i", 0.2572, 0.7359, 0.5003], ["Zr", "2i", 0.2306, 0.1092, 0.7172], ["N", "2i", 0.0056, 0.0846, 0.3043], ["N", "2i", 0.0219, 0.3168, 0.8826], ["N", "2i", 0.3465, 0.3388, 0.4947], ["N", "2i", 0.4952, 0.8009, 0.8993]], "relaxed_in": "r²SCAN", "starting_structure": "a calculated one from the Materials Project"}, "ground_state": {"method": "r²SCAN", "program": "dft", "energy_above_hull_meV_per_atom": 115, "band_gap_eV": 1.86, "magnetic_order": "none"}, "notes_on_the_results": {"notes": ["Spin–orbit coupling doesn't change the gap in r²SCAN on this structure, and so is taken not to change HSE06's."]}, "run_times": {"this_property": ["HSE06 single point with band energies (18 atoms, 48 k-points, bands at 6 k-points): 34 s on 16 vCPUs (AMD EPYC).", "r²SCAN+SOC single point with band energies (18 atoms, 48 k-points, with a search for the band edges over many further k-points): 14 s on 16 vCPUs (AMD EPYC).", "Together these used 13 vCPU-minutes.", "Of these, the runs added for a study of the band edges with spin–orbit coupling (methods run: r²SCAN+SOC) used 3.7 vCPU-minutes.", "A calculation may also rest on runs that weren't added for it."]}}